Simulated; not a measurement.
{"formula": "BaSr2ZnO4", "space_group": "Cmcm", "property": "refractive index and optical absorption", "method": {"name": "r²SCAN by independent particles, moved to HSE06's gap, without excitons, local fields, phonons or spin–orbit coupling", "program": "dft", "known_error": "In our tests on 54 crystals with direct gaps over 1.2 eV, it missed the refractive index measured below the gap by 3% on average, while Abbe numbers were about a quarter too high, and absorption near the edge was often only half the measured."}, "notes": ["The remaining notes are on the crystal's structure and ground state.", "The gap in r²SCAN is typically 20 to 30% too narrow, by our tests."], "structure": {"cell": {"a": 3.58, "b": 12.109, "c": 12.345}, "sites": [["Ba", "4c", 0, 0.1059, 0.25], ["Sr", "8f", 0, 0.369, 0.0459], ["Zn", "4c", 0, 0.8335, 0.25], ["O", "4a", 0, 0, 0], ["O", "4c", 0, 0.4218, 0.25], ["O", "8f", 0, 0.2658, 0.6264]], "relaxed_in": "r²SCAN", "starting_structure": "a calculated one from the Alexandria database"}, "values": {"refractive_index_at_long_wavelengths": 1.89, "electronic_permittivity": 3.56, "refractive_index_at_589_nm": 1.92, "refractive_index_at_589_nm_by_polarisation": {"along a": 1.94, "along b": 1.93, "along c": 1.9}, "birefringence_at_long_wavelengths": 0.037, "birefringence_at_589_nm": 0.041, "abbe_number": 33, "onset_of_direct_absorption_at_1_per_μm_eV": 4.4, "onset_above_band_gap_eV": 0.06, "onset_of_direct_absorption_at_10_per_μm_eV": 5.07, "direct_absorption_at_589_nm_per_μm": 0, "efficiency_of_an_ideal_solar_cell_0.5_μm_thick_by_direct_absorption_percent": 0.0}, "ground_state": {"method": "r²SCAN", "program": "dft", "energy_above_hull_meV_per_atom": 23, "magnetic_order": "none"}, "notes_on_the_results": {"notes": ["Every transition is moved up by 1.00 eV, which makes the least direct gap 4.37 eV, as in HSE06. The band gap in HSE06 is 4.34 eV, and without phonons nothing is absorbed between the two.", "The transition across r²SCAN's least direct gap, at Γ, is allowed: its Kane energy 2|p|²/m is 2.97 eV, as a mean over polarisations (4.4 along a, 0.00 along b and 4.5 along c). That is summed over the 2 transitions within about 0.03 eV of the lowest. Another strong transition lies only 0.08 eV higher, and isn't counted.", "The polarisations' onsets lie close together: their spread, from where one reaches 1 per μm to where all do, is 0.08 eV.", "Up to 11 eV, the mean ε₂, smoothed, has a peak of 4.5 at 7.2 eV.", "The onsets share the error of HSE06's gap. In our tests on crystals other than halides to which it gave 4 to 6 eV, HSE06 missed 14 measured band gaps by 0.4 eV on average, nearly always too narrow, and 28 edges of absorption by as much, either way."]}, "run_times": {"this_property": ["HSE06 single point with band energies (16 atoms, 24 k-points, bands at 4 k-points): 27 s on 16 vCPUs (AMD EPYC).", "r²SCAN single point with independent-particle optics, 2 runs (16 atoms, 80 k-points): 27 s (1 k-point for the optics, 58 empty bands) and 8.6 min (85 empty bands) on 4 vCPUs (AMD EPYC).", "Together these used 43 vCPU-minutes."]}}